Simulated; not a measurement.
{"formula": "Ba2Pt4Sb3As", "space_group": "P-4m2", "property": "electric field gradients and quadrupole couplings", "method": {"name": "r²SCAN", "program": "dft", "known_error": "In our tests on 74 crystals, 83 quadrupole couplings of various elements lay typically 10% from the measured ones, and within 25% four times in five, though small ones can be far off."}, "notes": ["The gradients are for atoms at rest. Vzz is the tensor's principal value of largest size. A coupling is the size of eQVzz/h, for the isotope's tabulated quadrupole moment Q (Stone, IAEA, INDC(NDS)-0833, 2021). A site's number counts its element's sites in the structure's order.", "Spin–orbit coupling is left out, which can move the gradients at and beside Pt and Sb. In our tests it moved some heavy elements' by next to nothing, and Bi's in Bi₂Se₃ by over half."], "caution": "Some of these results are doubtful; see the notes after them.", "structure": {"cell": {"a": 4.753, "c": 10.443}, "sites": [["Ba", "2g", 0, 0.5, 0.2526], ["Pt", "1a", 0, 0, 0], ["Pt", "1b", 0.5, 0.5, 0], ["Pt", "2g", 0, 0.5, 0.6112], ["Sb", "1c", 0.5, 0.5, 0.5], ["Sb", "2g", 0, 0.5, 0.8735], ["As", "1d", 0, 0, 0.5]], "relaxed_in": "r²SCAN", "starting_structure": "a calculated one from the Alexandria database"}, "values": {"sites": {"Ba": {"Vzz_1e21_V_per_m2": 0.82, "asymmetry": 0.8, "isotope": "137Ba", "quadrupole_coupling_size_MHz": 4.71, "highest_NQR_line_MHz": 2.59}, "Pt1": {"Vzz_1e21_V_per_m2": null}, "Pt2": {"Vzz_1e21_V_per_m2": null}, "Pt3": {"Vzz_1e21_V_per_m2": null}, "Sb1": {"Vzz_1e21_V_per_m2": -15.7, "asymmetry": 0.0, "isotope": "121Sb", "quadrupole_coupling_size_MHz": 206, "highest_NQR_line_MHz": 61.8}, "Sb2": {"Vzz_1e21_V_per_m2": 3.03, "asymmetry": 0.22, "isotope": "121Sb", "quadrupole_coupling_size_MHz": 39.8, "highest_NQR_line_MHz": 11.8}, "As": {"Vzz_1e21_V_per_m2": -11.0, "asymmetry": 0.0, "Vzz_axis": "along c", "isotope": "75As", "quadrupole_coupling_size_MHz": 82.7, "highest_NQR_line_MHz": 41.4}}}, "ground_state": {"method": "r²SCAN", "program": "dft", "energy_above_hull_meV_per_atom": 23, "magnetic_order": "none"}, "notes_on_the_results": {"notes": ["In 10²¹ V/m², Vzz comes out as −1.25 (asymmetry 0.00) at Pt1, −1.36 (asymmetry 0.00) at Pt2 and +5.1 (asymmetry 0.80) at Pt3. That isn't given as a value, since it's what is left of large parts that cancel, on which our codes have disagreed.", "By Löwdin's projections, As's p orbital along the axis of Vzz holds 1.26 electrons, and the two across it 1.10 each on average. These counts move charge from anions to cations, so they compare only between sites with like neighbours, and to about 0.03 electron. In our tests an imbalance of under 0.2 electron followed the gradient poorly.", "At Ba, Sb1 and Sb2, a coarser mesh of k-points may change the gradient by up to a quarter, or by 0.04 × 10²¹ V/m² where it is small.", "Where the asymmetry is near 1, Vzz's sign and axis say little."]}, "run_times": {"this_property": ["r²SCAN single point with electric field gradients (10 atoms, 1,690 k-points): 32 s on 16 vCPUs (AMD EPYC).", "r²SCAN single point with electric field gradients (10 atoms, 768 k-points): 61 s on 4 vCPUs (AMD EPYC).", "r²SCAN single point (10 atoms, 384 k-points): 69 s on 4 vCPUs (Intel Xeon).", "Together these used 17 vCPU-minutes."]}}